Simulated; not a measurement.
{"formula": "CdTe", "space_group": "Pnma", "property": "spin–orbit splittings at the band edges", "method": {"name": "r²SCAN with spin–orbit coupling", "program": "dft", "known_error": "In our tests on 11 semiconductors with no atom heavier than tellurium, r²SCAN's split-off energies were typically 5% under the measured ones (in Carrier and Wei, arXiv:cond-mat/0403409), while its gaps are usually too narrow, and its spin splittings have had only one test against measurement (Sakano et al., arXiv:1205.3005)."}, "notes": ["The bands, and so the gap, were made self-consistent with spin–orbit coupling, with no atom moved.", "The crystal has an inversion, which with time reversal keeps every level twofold, so no band's spins are split.", "Coordinates of k are in the reciprocal axes of the conventional cell.", "The remaining notes are on the crystal's structure and ground state.", "Without spin–orbit coupling, a narrow gap in r²SCAN+rVV10 of a compound of Sb, Te, Hg or Tl can be too wide as well as too narrow.", "With spin–orbit coupling a gap in r²SCAN+rVV10 is usually too narrow, so it needn't be nearer the real one than the gap without."], "caution": "Some of these results are doubtful; see the notes after them.", "values": {"r²SCAN_gap_without_the_coupling_eV": 0.86, "r²SCAN_gap_with_the_coupling_eV": 0.66, "valence_top_at": "Γ", "conduction_bottom_at": "near k = (0.12, 0, 0)", "valence_spin_splitting_meV": 0, "valence_spin_splitting_coefficient_α_eV_Å": 0, "conduction_spin_splitting_meV": 0, "conduction_spin_splitting_coefficient_α_eV_Å": 0}, "measured": ["Measured on CdTe (F-43m): band gap 1.56 eV (bulk).", "Measured on CdTe (phase not stated): band gap 1.5 eV (unstressed).", "Measured on CdTe (phase not stated): band gap 1.44 eV (298 K, one of two polymorphs)."], "structure": {"cell": {"a": 7.155, "b": 4.803, "c": 7.679}, "sites": [["Cd", "4c", 0.1194, 0.25, 0.1241], ["Te", "4c", 0.2306, 0.25, 0.4749]], "relaxed_in": "r²SCAN+rVV10", "starting_structure": "a calculated one from the Alexandria database"}, "ground_state": {"method": "r²SCAN+rVV10", "program": "dft", "energy_above_hull_meV_per_atom": 79, "magnetic_order": "none"}, "notes_on_the_results": {"notes": ["Without the coupling, the valence edge at Γ has three levels within 373 meV. With it, the second pair of levels there lies 227 meV lower than the first, and the third 938 meV lower. The closest fit to one threefold level has a split-off energy of 782 meV. That doesn't count as a value, since levels so far apart may be unrelated, and fit by chance.", "Without the coupling, the conduction edge isn't a threefold level that lies clear of the other bands, so it gets no split-off energy.", "The remaining notes are on the crystal's structure and ground state.", "The crystal lies 79 meV per atom above another structure of this formula, a measured one (COD 9008840) in space group F-43m."]}, "run_times": {"this_property": ["r²SCAN single point, 2 runs (8 atoms): 5 s (54 k-points) and 8 s (144 k-points) on 4 vCPUs (AMD EPYC).", "r²SCAN single point with band energies (8 atoms, 90 k-points, bands at 111 k-points): 9 s on 16 vCPUs (AMD EPYC).", "r²SCAN single point with band energies (8 atoms, 90 k-points, bands at 4 k-points): 6 s on 4 vCPUs (AMD EPYC).", "r²SCAN+SOC single point with band energies (8 atoms, 60 k-points, with a search for the band edges over many further k-points): 11 s on 16 vCPUs (AMD EPYC).", "Together these used 6.6 vCPU-minutes."]}}